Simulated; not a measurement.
{"formula": "NaZnAs", "space_group": "P4/nmm", "property": "orbital make-up of the electronic states", "method": {"name": "r²SCAN, with Löwdin's projections of the states", "program": "our DFT code", "known_error": "In our tests on 61 crystals, our DFT code and VASP agreed within 0.05 eV on a centre and 1 point on a share nine times in ten, but another choice of orbitals often changes a share by 10 to 60% of itself, and typically moves a centre by 0.1 eV, or by 0.3 for an early metal's d and 0.7 for a metal's p."}, "notes": ["Our DFT code projects the states on free atoms' orbitals, made orthogonal by Löwdin's method, and our own script averages over energy, so counts and shares are approximate.", "A shell's centre is the mean energy of the middle 80% of its filled states, over all its element's atoms, and its marks are the means around their 10% and 90% points. Its count includes its share of the bonds, so a formally empty shell has one too.", "In our tests against measurement (in arXiv:1505.05245 and arXiv:2007.11150), r²SCAN put the d states of Zn and Cd 1.6 to 3.2 eV too high.", "Energies are from the valence-band top, and states are counted down to −17 eV. A shell may have gaps between its marks, so its centre is a mean and needn't be a level. Weight in a distant band can pull a mark far out, and the centre too.", "The shares of the highest filled and the lowest empty state are means over any states that are degenerate with them. Those within 0.3 eV can differ, since a flatter band nearby can outweigh that state."], "caution": "Some of these results are doubtful; see the notes after them.", "values": {"filled_shells": {"Zn 3d": {"electrons_per_atom": 10.0, "centre_eV": -7.45, "lower_mark_eV": -7.7, "upper_mark_eV": -7.2}, "As 4s": {"electrons_per_atom": 1.8, "centre_eV": -10.72, "lower_mark_eV": -11.8, "upper_mark_eV": -5.8}, "As 4p": {"electrons_per_atom": 4.7, "centre_eV": -2.58, "lower_mark_eV": -5.4, "upper_mark_eV": -0.8}}, "shares_within_0.3_eV_of_the_valence_band_top_percent": {"As 4p": 93, "Zn 3d": 4, "the rest": 3}, "shares_within_0.3_eV_of_the_conduction_band_bottom_percent": {"As 4p": 3, "As 4s": 1, "Zn 3d": 1, "the rest": 95}, "shares_of_the_highest_filled_state_percent": {"As 4p": 95, "Zn 3d": 4, "the rest": 1}, "shares_of_the_lowest_empty_state_percent": {"Zn 3d": 1, "the rest": 99}}, "structure": {"origin_choice": 2, "cell": {"a": 4.141, "c": 7.053}, "sites": [["Na", "2c", 0.25, 0.25, 0.3512], ["Zn", "2a", 0.75, 0.25, 0], ["As", "2c", 0.25, 0.25, 0.7829]], "relaxed_in": "r²SCAN", "starting_structure": "a calculated one from the Materials Project"}, "ground_state": {"method": "r²SCAN", "program": "our DFT code", "energy_above_hull_meV_per_atom": 0, "magnetic_order": "none"}, "notes_on_the_results": {"notes": ["The rest of the states lies in shells that aren't named, such as most elements' outer s, or in no orbital, as between the atoms. At the conduction-band bottom it is so large that the named shells are a poor description. Most metals' empty p shells aren't projected on, so their neighbours' counts and shares take in part of that weight.", "The remaining notes are on the crystal's structure and ground state.", "At its size, the gap in r²SCAN is typically 20 to 40% too narrow, by our tests, and can be under half the real one."]}, "run_times": {"this_property": ["Our DFT code, r²SCAN single point with density of states (6 atoms, 196 k-points, 1,568-point k-mesh for the density of states): 17 s on 4 vCPUs (AMD EPYC)."]}}